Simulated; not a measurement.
{"formula": "Cs2RuBr6", "space_group": "I4/mmm", "property": "refractive index and optical absorption", "method": {"name": "r²SCAN+rVV10 by independent particles, moved to HSE06's gap, without excitons, local fields, phonons or spin–orbit coupling", "program": "dft", "known_error": "We have no test on magnets, and in our tests on 54 other crystals with direct gaps over 1.2 eV, it missed the refractive index measured below the gap by 3% on average."}, "notes": ["The onsets share the error of HSE06's gap. In our one test on a magnet of a 4d or 5d metal HSE06's gap was about 2 eV wider than the measured one, and in 44 magnetic insulators of 3d metals it missed by 0.7 eV on average.", "The remaining notes are on the crystal's structure and ground state.", "Without a U, the gap in r²SCAN+rVV10 of a compound with moments on an open d shell can be several times too narrow.", "r²SCAN+rVV10 can choose the wrong magnetic order, or give one to a crystal that really has none."], "caution": "Some of these results are doubtful; see the notes after them.", "structure": {"cell": {"a": 7.592, "c": 10.266}, "sites": [["Cs", "4d", 0, 0.5, 0.25], ["Ru", "2a", 0, 0, 0], ["Br", "4e", 0, 0, 0.2409], ["Br", "8h", 0.2341, 0.2341, 0]], "relaxed_in": "r²SCAN+rVV10", "starting_structure": "a calculated one from the Open Quantum Materials Database"}, "values": {"refractive_index_at_long_wavelengths": 2.08, "electronic_permittivity": 4.32, "refractive_index_at_589_nm": 2.28, "refractive_index_at_589_nm_by_polarisation": {"across c": 2.22, "along c": 2.39}, "birefringence_at_long_wavelengths": 0.093, "birefringence_at_589_nm": 0.174, "abbe_number": null, "onset_of_direct_absorption_at_1_per_μm_eV": 2.59, "onset_above_band_gap_eV": 0.92, "onset_of_direct_absorption_at_10_per_μm_eV": 2.77, "direct_absorption_at_589_nm_per_μm": 0, "efficiency_of_an_ideal_solar_cell_0.5_μm_thick_by_direct_absorption_percent": 8.3}, "ground_state": {"method": "r²SCAN+rVV10", "program": "dft", "energy_above_hull_meV_per_atom": 0, "magnetic_order": "antiferromagnetic"}, "notes_on_the_results": {"notes": ["Every transition is moved up by 1.33 eV, which makes the least direct gap 1.71 eV, as in HSE06. The band gap in HSE06 is 1.67 eV, and without phonons nothing is absorbed between the two.", "The transition across r²SCAN+rVV10's least direct gap is forbidden or nearly so: its Kane energy 2|p|²/m is under 0.01 eV. The first transition at that point whose mean Kane energy is 1 eV or more lies 2.78 eV higher.", "Direct absorption that is under 1 per μm, but can still matter in a thick piece, begins at the least direct gap of 1.71 eV.", "Some polarisation reaches 1 per μm at 2.40 eV, and at 2.63 eV all of them do, a spread of 0.23 eV. By axis, it is first reached at 2.63 eV across c and 2.40 eV along c. In between, the strongest absorption falls back to 0.31 per μm, at 2.52 eV.", "Up to 9 eV, the mean ε₂, smoothed by 0.1 eV, has peaks of 5.2 at 2.9 eV, 3.5 at 4.5 eV and 3.8 at 5.9 eV.", "The mean index rises by 0.3496 from 656 to 486 nm, for an Abbe number of 3.7, which doesn't count, since the crystal absorbs at or near those wavelengths.", "Sunlight (AM1.5G) offers 23.5 mA/cm² above the band gap of 1.67 eV, of which a film 500 nm thick on a mirror, with no reflection at its front, absorbs 6.7. With only the radiative loss of a perfect absorber with that gap, a film's efficiency would be 8.3%. That is as uncertain as the absorption near the edge.", "The shift exceeds the gap that it corrects, so the strength of the absorption near the edge is uncertain. Where that absorption is strong, the index is uncertain too, even at long wavelengths. In a magnet one shift for all transitions is crude, and those within an ion's own shell, which colour many such crystals, are missing.", "The remaining notes are on the crystal's structure and ground state.", "The ground state leaves out spin–orbit coupling, which is strong on Ru, and can change or remove the moments, and with them the order and any gap."]}, "run_times": {"this_property": ["HSE06 single point with band energies (18 atoms, 18 k-points, bands at 4 k-points, spin-polarised): 58 s on 16 vCPUs (Intel Xeon).", "r²SCAN+rVV10 single point with independent-particle optics (18 atoms, 64 k-points, 188 bands, k·p interpolation between the k-points, spin-polarised): 66 s on 16 vCPUs (Intel Xeon).", "r²SCAN+rVV10 single point with independent-particle optics (18 atoms, 64 k-points, 1 k-point for the optics, 34 empty bands, spin-polarised): 29 s on 16 vCPUs (Intel Xeon).", "Together these used 41 vCPU-minutes."]}}